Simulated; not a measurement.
{"material": "amorphous SiO₂/largely crystalline HfO₂ with an oxide layer of 75% Ho and 25% Ti", "family": "dipole layers between amorphous silica and largely crystalline hafnia", "design": {"dopant": "Ti", "codopant": "Ho", "share": 75}, "added_cations_1e14_per_cm2": {"Ho": 5.44, "Ti": 1.81}, "method": "Learned potentials made this structure. NEP89 quenched the two films, and PET-MAD relaxed them, and then, with every mass set to 25 u, melted the middle of the stack at 5000 K, held it at 3200 K for 4.5 ps, cooled it to 1400 K in 9 ps and then to 100 K, and relaxed it. r²SCAN in our DFT code at 500 eV (PAW, Γ point, dipole correction) then relaxed it for up to 12 steps, towards 0.12 eV/Å. Atoms tagged 0 stayed where the potentials put them, and those tagged 2 moved as one body. The undoped stacks' and crystalline oxides' values were calculated beforehand in our DFT code, with the same PAW files. A threshold shift is the vacuum step of a blank, which is the same stack with a layer of HfO₂, less this stack's. The learned potential is poor for open 4f shells, so it melted Y in place of Ho, and only the DFT relaxation tells the two apart. There Ho is trivalent, with its 4f electrons held in the core, so their levels are left out of the gap.", "check_against_measurements": "This method missed its check: for six elements, differences between mean shifts were 0.32 V off, where 0.25 was allowed and predicting no change gives 0.44. That supports a large change's direction, and not its size. The other quantities are unchecked. No measured shift was compared for Ho. Measured with Ti alone, in other stacks: about +0.25 V for 1 nm of its oxide (Maeng et al., Applied Physics Letters 96, 082905, 2010).", "limits": "There is no silicon channel, gate metal or fixed charge, and the layer was put at the interface by hand. The potentials have no explicit long-range electrostatics. PET-MAD's energies favour large dipoles more than r²SCAN's do, so it probably exaggerates differences between layers. The slab's free faces can set its gap. The melt's height is fixed by an assumed volume for each oxide, which the added thickness mostly repeats.", "note": "This is one small glass. Its step scatters from glass to glass by 0.6 to 1.2 V, depending on the layer, so only the mean of many is a prediction. A state's shares are as our DFT code divides it among the atoms, and another division would give other shares.", "caution": "Some of these results are doubtful; see the notes after them.", "zero_of_the_shifts": "The blank only adds HfO₂ to HfO₂, which should shift nothing, yet its vacuum step lies 0.26 ± 0.05 V from that of the stack with no layer, for an unknown cause. So the zero of these shifts is unsure by about that much, and those from the blank were mostly more negative than the measured ones. This layer's mean shift is negative from the blank and positive from the stack with no layer, so the calculation doesn't show which way it moves a threshold.", "threshold_shift_of_all_cells_V": {"mean": -0.199, "standard_error": 0.074, "cells": 127, "mean_from_the_stack_with_no_layer": 0.061}, "r2SCAN": {"vacuum_step_hafnia_less_silica_eV": -1.033, "slab_gap_eV": 3.497, "highest_filled_state_shares": {"O": 0.94, "Si": 0.0, "Hf": 0.05, "Ho": 0.01, "Ti": 0.0}, "lowest_empty_state_shares": {"O": 0.22, "Si": 0.01, "Hf": 0.03, "Ho": 0.01, "Ti": 0.73}, "threshold_shift_V": -0.355, "largest_force_left_eV_per_angstrom": 0.063, "dopants": {"Ho": {"effective_coordination_number": 4.89, "oxygen_bond_angstrom": 2.232, "share_of_its_oxygens_on_Si": 0.67, "share_of_its_oxygens_on_Hf": 0.33}, "Ti": {"effective_coordination_number": 3.84, "oxygen_bond_angstrom": 1.81, "share_of_its_oxygens_on_Si": 0.38, "share_of_its_oxygens_on_Hf": 0.62}}, "Si_O_Si_bridges": 39, "oxygens_on_one_Si": 18, "O_O_bonds": 0}, "structure_from_the_learned_potentials": {"cell_angstrom": [10.5, 10.5, 29.0], "elements": "O O O Si O O Si Si O O O O O O Si O O Si Si O O O Si O O Si Si Si Si O O O Si Si O O O O O O O O O Si O Si O O O O O O Si Si Si O Si O Si O Si O O Si O Si Si O O O O O O O Hf O O O Hf O O O Hf O O O O Hf Hf Hf O Hf Hf Hf O Hf Hf O Hf O Hf Hf O O O Hf Hf O O O O O Hf O O O Hf O O O Hf Hf O Hf O Hf Hf O O O O O O O O O Hf O O O O O O O Ho O Ho O O Ho O O O Ho Ho Ti O O O Ti Ho O O O O", "tags": "001010111011001110000110000011110101011110001100110011000111111100001100212122211211121222112121112111212212211112122212222121111112221122221212111111111111111111111", "positions_angstrom": [[1.993, 1.491, 8.786], [4.124, 2.274, 7.389], [10.216, 9.472, 12.326], [9.264, 4.665, 5.865], [8.767, 8.914, 10.031], [5.684, 2.677, 5.358], [4.974, 10.296, 9.408], [1.604, 4.399, 13.157], [8.241, 0.83, 10.119], [8.797, 4.752, 7.419], [7.109, 2.256, 11.726], [1.415, 5.761, 9.549], [2.145, 7.383, 7.849], [10.11, 0.345, 8.542], [5.671, 5.061, 10.251], [9.176, 7.22, 11.833], [3.127, 3.598, 9.678], [0.971, 0.713, 7.779], [4.201, 2.12, 5.783], [4.209, 0.537, 5.421], [8.827, 8.846, 5.874], [4.586, 1.37, 12.15], [8.719, 10.248, 9.09], [0.707, 1.694, 6.496], [6.186, 9.282, 5.854], [2.077, 8.446, 6.616], [9.853, 7.606, 6.184], [4.667, 9.713, 6.242], [5.587, 2.141, 11.149], [8.064, 6.435, 14.065], [4.213, 5.837, 10.048], [6.538, 4.69, 8.888], [0.854, 7.152, 8.814], [2.745, 5.073, 10.252], [7.365, 2.613, 7.488], [6.41, 6.463, 16.737], [4.688, 10.034, 7.831], [3.625, 10.175, 10.333], [2.651, 6.647, 16.599], [0.676, 8.132, 10.099], [4.541, 9.247, 12.613], [10.065, 7.369, 7.811], [2.804, 2.816, 5.21], [7.881, 3.848, 8.406], [5.496, 1.344, 9.717], [8.511, 2.159, 10.929], [1.689, 9.894, 7.221], [1.978, 3.761, 7.487], [2.403, 4.812, 11.8], [9.107, 1.486, 15.158], [3.549, 8.567, 5.941], [7.71, 10.076, 7.878], [3.663, 0.022, 11.93], [1.626, 5.948, 15.596], [2.926, 2.761, 8.356], [8.186, 3.61, 5.192], [1.425, 3.113, 6.102], [6.007, 9.208, 9.944], [9.295, 0.12, 16.024], [0.058, 9.86, 15.31], [6.829, 9.887, 14.642], [6.456, 0.902, 14.389], [5.26, 3.71, 11.025], [9.943, 8.458, 11.101], [9.304, 6.249, 5.448], [7.235, 2.443, 5.866], [7.643, 9.903, 6.267], [7.726, 0.898, 5.576], [8.618, 3.412, 9.815], [0.08, 4.87, 13.067], [0.268, 4.088, 5.531], [0.856, 7.983, 5.633], [8.334, 4.926, 23.756], [4.764, 9.986, 18.249], [1.79, 3.174, 23.38], [4.27, 4.944, 20.158], [8.332, 1.427, 23.752], [0.319, 10.175, 21.994], [9.705, 8.424, 22.281], [4.362, 1.525, 20.029], [0.952, 4.59, 16.253], [0.317, 3.176, 21.993], [5.805, 8.313, 17.536], [9.61, 8.414, 20.137], [7.18, 1.192, 19.644], [3.042, 10.181, 21.797], [5.524, 4.063, 15.991], [1.791, 10.174, 23.382], [1.791, 6.673, 23.376], [7.042, 6.674, 23.384], [1.231, 1.875, 16.592], [2.765, 3.573, 19.735], [4.457, 8.426, 22.278], [3.207, 10.37, 19.62], [3.085, 8.426, 23.748], [5.563, 1.438, 18.201], [10.325, 6.54, 19.582], [2.869, 8.82, 14.999], [7.038, 3.174, 23.38], [1.736, 10.139, 18.295], [5.322, 4.936, 17.836], [8.272, 3.026, 19.69], [0.642, 1.425, 23.808], [8.331, 4.239, 15.974], [3.085, 4.924, 23.746], [9.705, 1.424, 22.281], [8.442, 10.107, 19.622], [5.894, 8.428, 23.808], [5.567, 3.173, 21.99], [4.189, 1.75, 16.902], [7.272, 8.871, 18.608], [6.539, 3.682, 18.795], [0.529, 1.355, 18.281], [3.043, 6.676, 21.792], [7.071, 1.608, 16.968], [5.569, 6.676, 21.994], [4.452, 1.424, 22.28], [0.644, 4.927, 23.806], [9.639, 1.344, 20.097], [8.293, 10.175, 21.797], [7.04, 10.175, 23.38], [9.703, 4.925, 22.281], [8.335, 8.424, 23.754], [7.261, 2.545, 15.246], [0.644, 8.422, 23.807], [3.102, 6.711, 19.67], [6.458, 5.599, 14.87], [7.035, 3.993, 13.756], [5.036, 6.702, 14.002], [9.678, 3.084, 18.172], [4.709, 6.872, 18.438], [8.291, 6.675, 21.798], [0.319, 6.674, 21.986], [5.893, 4.924, 23.805], [9.602, 6.109, 17.813], [9.351, 4.813, 20.208], [4.456, 4.924, 22.276], [5.891, 1.424, 23.807], [3.038, 3.17, 21.793], [3.084, 1.426, 23.756], [1.567, 5.151, 19.839], [8.289, 3.178, 21.796], [3.826, 8.517, 20.227], [5.571, 10.176, 21.988], [8.572, 5.018, 12.452], [1.788, 2.874, 13.718], [1.538, 8.575, 16.696], [3.471, 4.088, 17.894], [1.458, 7.522, 18.879], [6.758, 8.109, 11.497], [6.679, 5.942, 11.173], [0.479, 7.063, 15.273], [1.873, 1.781, 19.667], [9.45, 8.096, 14.038], [0.484, 1.038, 13.347], [9.743, 4.514, 16.978], [9.708, 2.244, 11.963], [2.417, 5.272, 14.334], [8.074, 9.564, 15.696], [4.322, 8.364, 14.216], [2.865, 3.038, 15.879], [9.466, 0.072, 17.67], [2.253, 0.198, 12.604], [5.636, 9.057, 15.476], [7.355, 9.094, 13.344]]}, "structure_after_r2SCAN": {"cell_angstrom": [10.5, 10.5, 29.0], "elements": "O O O Si O O Si Si O O O O O O Si O O Si Si O O O Si O O Si Si Si Si O O O Si Si O O O O O O O O O Si O Si O O O O O O Si Si Si O Si O Si O Si O O Si O Si Si O O O O O O O Hf O O O Hf O O O Hf O O O O Hf Hf Hf O Hf Hf Hf O Hf Hf O Hf O Hf Hf O O O Hf Hf O O O O O Hf O O O Hf O O O Hf Hf O Hf O Hf Hf O O O O O O O O O Hf O O O O O O O Ho O Ho O O Ho O O O Ho Ho Ti O O O Ti Ho O O O O", "tags": "001010111011001110000110000011110101011110001100110011000111111100001100212122211211121222112121112111212212211112122212222121111112221122221212111111111111111111111", "positions_angstrom": [[1.993, 1.491, 8.786], [4.124, 2.274, 7.389], [10.252, 9.576, 12.285], [9.264, 4.665, 5.865], [8.774, 8.975, 10.03], [5.684, 2.677, 5.358], [4.984, 10.364, 9.39], [1.587, 4.55, 13.098], [8.23, 0.898, 10.097], [8.797, 4.752, 7.419], [7.113, 2.31, 11.722], [1.405, 5.76, 9.528], [2.145, 7.383, 7.849], [10.11, 0.345, 8.542], [5.687, 5.139, 10.192], [9.18, 7.337, 11.818], [3.132, 3.608, 9.674], [0.971, 0.713, 7.779], [4.201, 2.12, 5.783], [4.209, 0.537, 5.421], [8.827, 8.846, 5.874], [4.576, 1.483, 12.096], [8.705, 10.303, 9.086], [0.707, 1.694, 6.496], [6.186, 9.282, 5.854], [2.077, 8.446, 6.616], [9.853, 7.606, 6.184], [4.667, 9.713, 6.242], [5.605, 2.224, 11.107], [8.035, 6.649, 13.986], [4.216, 5.875, 9.962], [6.55, 4.723, 8.847], [0.854, 7.152, 8.814], [2.764, 5.103, 10.208], [7.365, 2.613, 7.488], [6.391, 6.711, 16.674], [4.688, 10.034, 7.831], [3.623, 10.266, 10.293], [2.582, 6.894, 16.516], [0.692, 8.156, 10.084], [4.517, 9.389, 12.578], [10.065, 7.369, 7.811], [2.804, 2.816, 5.21], [7.881, 3.848, 8.406], [5.509, 1.417, 9.679], [8.518, 2.213, 10.932], [1.689, 9.894, 7.221], [1.978, 3.761, 7.487], [2.441, 4.906, 11.766], [9.082, 1.722, 15.069], [3.549, 8.567, 5.941], [7.71, 10.076, 7.878], [3.646, 0.147, 11.88], [1.576, 6.186, 15.505], [2.926, 2.761, 8.356], [8.186, 3.61, 5.192], [1.425, 3.113, 6.102], [6.024, 9.3, 9.951], [9.275, 0.356, 15.921], [0.047, 10.098, 15.218], [6.817, 10.096, 14.523], [6.452, 1.114, 14.295], [5.298, 3.795, 10.983], [9.978, 8.547, 11.08], [9.304, 6.249, 5.448], [7.235, 2.443, 5.866], [7.643, 9.903, 6.267], [7.726, 0.898, 5.576], [8.625, 3.455, 9.813], [0.058, 4.981, 12.97], [0.268, 4.088, 5.531], [0.856, 7.983, 5.633], [8.27, 5.229, 23.633], [4.719, 10.245, 18.141], [1.725, 3.476, 23.257], [4.222, 5.241, 20.025], [8.267, 1.73, 23.629], [0.254, 10.478, 21.872], [9.64, 8.727, 22.158], [4.305, 1.818, 19.912], [0.886, 4.843, 16.166], [0.252, 3.479, 21.87], [5.765, 8.579, 17.423], [9.556, 8.71, 20.02], [7.128, 1.476, 19.538], [2.977, 10.484, 21.674], [5.525, 4.289, 15.941], [1.726, 10.477, 23.259], [1.726, 6.976, 23.253], [6.977, 6.977, 23.261], [1.171, 2.143, 16.487], [2.715, 3.868, 19.614], [4.392, 8.729, 22.155], [3.154, 10.656, 19.492], [3.02, 8.729, 23.625], [5.509, 1.702, 18.101], [10.266, 6.834, 19.462], [2.893, 9.117, 15.03], [6.973, 3.477, 23.258], [1.673, 10.404, 18.191], [5.272, 5.215, 17.759], [8.22, 3.309, 19.578], [0.577, 1.728, 23.685], [8.281, 4.498, 15.871], [3.02, 5.227, 23.623], [9.64, 1.727, 22.158], [8.388, 10.394, 19.51], [5.829, 8.731, 23.686], [5.502, 3.476, 21.867], [4.118, 2.002, 16.819], [7.215, 9.163, 18.499], [6.497, 3.96, 18.697], [0.475, 1.617, 18.173], [2.979, 6.979, 21.669], [7.027, 1.834, 16.876], [5.504, 6.979, 21.871], [4.387, 1.727, 22.158], [0.579, 5.23, 23.683], [9.592, 1.633, 19.978], [8.228, 10.478, 21.674], [6.975, 10.478, 23.257], [9.638, 5.228, 22.158], [8.27, 8.727, 23.631], [7.232, 2.762, 15.158], [0.579, 8.725, 23.684], [3.042, 7.01, 19.543], [6.448, 5.806, 14.83], [7.01, 4.206, 13.671], [4.995, 6.884, 13.994], [9.622, 3.356, 18.059], [4.652, 7.172, 18.323], [8.227, 6.978, 21.675], [0.254, 6.977, 21.864], [5.828, 5.227, 23.682], [9.559, 6.416, 17.681], [9.295, 5.11, 20.078], [4.391, 5.227, 22.153], [5.826, 1.727, 23.684], [2.973, 3.473, 21.67], [3.019, 1.729, 23.633], [1.508, 5.44, 19.722], [8.224, 3.481, 21.673], [3.754, 8.808, 20.108], [5.506, 10.478, 21.865], [8.544, 5.203, 12.425], [1.782, 3.039, 13.688], [1.484, 8.826, 16.607], [3.411, 4.382, 17.77], [1.396, 7.815, 18.758], [6.842, 8.198, 11.444], [6.688, 6.051, 11.095], [0.453, 7.309, 15.149], [1.824, 2.083, 19.53], [9.408, 8.317, 13.976], [0.517, 1.201, 13.338], [9.683, 4.793, 16.89], [9.726, 2.277, 11.947], [2.363, 5.476, 14.26], [8.077, 9.781, 15.566], [4.277, 8.546, 14.177], [2.801, 3.293, 15.822], [9.425, 0.316, 17.56], [2.235, 0.344, 12.536], [5.637, 9.274, 15.367], [7.345, 9.293, 13.235]]}, "notes_on_the_results": {"known_limit": "Where our DFT code holds a lanthanide's 4f shell in the core, it uses pslibrary's PAW files with an added f projector. That projector was set by agreement with VASP, so a repeat in VASP isn't wholly independent. "}, "run_times": ["melt and quench of 2 cells with the learned potential PET-MAD, 64 runs (165 atoms): 2,099 to 6,058 s each on 4 vCPUs (AMD EPYC, Intel Xeon).", "r²SCAN relaxation in our DFT code, 128 runs (165 atoms): 140 to 911 s each on 16 vCPUs (AMD EPYC, Intel Xeon).", "HSE06 single point in our DFT code, 4 runs (165 atoms): 481 to 736 s each on 16 vCPUs (AMD EPYC)."]}